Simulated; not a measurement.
{"formula": "Sr4Al6O12(SO4)", "space_group": "I-43m", "property": "electronic permittivity and Born charges", "method": {"name": "HSE06 perturbation theory, with the ions held, on the structure from r²SCAN", "program": "dft", "known_error": "In our tests of HSE06 on 19 crystals without moments, the electronic permittivity was typically 2% from the measured one, and at worst 35% too low."}, "notes": ["The indices and the reflectance, at normal incidence, hold well below the gap and above the vibrations, and the polarisability is by Clausius and Mossotti's relation.", "Tensors have x along a and y in the plane of a and b, and a Born tensor is that of the atom at its site's listed position, with a row for each direction of the field. An element's sites are numbered in the structure's order.", "The remaining notes are on the crystal's structure and ground state.", "The gap in r²SCAN is typically 20 to 30% too narrow, by our tests."], "caution": "Some of these results are doubtful; see the notes after them.", "structure": {"cell": {"a": 9.494}, "sites": [["Sr", "8c", 0.2374, 0.2374, 0.2374], ["Al", "12d", 0.25, 0.5, 0], ["S", "2a", 0, 0, 0], ["O", "8c", 0.0899, 0.0899, 0.0899], ["O", "24g", 0.1588, 0.1588, 0.4902]], "relaxed_in": "r²SCAN", "starting_structure": "a calculated one from the Open Quantum Materials Database"}, "values": {"electronic_permittivity": 2.38, "refractive_index": 1.54, "principal_refractive_indices": [1.544, 1.544, 1.544], "birefringence": 0.0, "reflectance_below_the_gap": 0.046, "electronic_polarisability_Å3_per_formula_unit": 32.2, "electronic_permittivity_tensor": [[2.38, 0, 0], [0, 2.38, 0], [0, 0, 2.38]], "born_charges_e": [{"site": "Sr", "mean": 2.42, "tensor": [[2.42, -0.15, -0.15], [-0.15, 2.42, -0.15], [-0.15, -0.15, 2.42]]}, {"site": "Al", "mean": 2.47, "tensor": [[2.25, 0, 0], [0, 2.58, -0.04], [0, 0.04, 2.58]]}, {"site": "S", "mean": 3.77}, {"site": "O1", "mean": -1.6, "tensor": [[-1.6, -0.61, -0.61], [-0.61, -1.6, -0.61], [-0.61, -0.61, -1.6]]}, {"site": "O2", "mean": -1.82, "tensor": [[-1.87, 0.53, -0.02], [0.53, -1.87, -0.02], [0.02, 0.02, -1.73]]}]}, "ground_state": {"method": "r²SCAN", "program": "dft", "energy_above_hull_meV_per_atom": 9, "magnetic_order": "none"}, "notes_on_the_results": {"notes": ["The structure's stability wasn't tested in HSE06. In r²SCAN a vibration at Γ is imaginary, at 53i cm⁻¹.", "The remaining notes are on the crystal's structure and ground state.", "The crystal lies 9 meV per atom above another structure of this formula, in space group Aem2."]}, "run_times": {"this_property": ["HSE06 single point (27 atoms, 2×2×2 k-mesh): 12 s on 16 vCPUs (AMD EPYC).", "HSE06 DFPT permittivity and Born charges with their ground state (27 atoms, 2×2×2 k-mesh, further k-points of its own for the field's response): 46 s on 16 vCPUs (AMD EPYC).", "Together these used 15 vCPU-minutes."]}}